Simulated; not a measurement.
{"formula": "K4PdP2S8", "space_group": "P-1", "property": "Bader charges", "method": {"name": "r²SCAN+rVV10, with Bader's analysis of the density", "program": "our DFT code", "known_error": "In our tests on over 100 crystals, our DFT code's and VASP's mean charges of an element differed by 0.01 e in the median, and by about 0.3 e at most, in perchlorates, where our DFT code's match a calculation with all the electrons."}, "notes": ["Sites are numbered by element in the order of the structure's list, and are given only where an element's atoms differ by 0.05 e or more.", "A Bader charge is not an oxidation state: in a salt it's usually smaller, and in an alloy it also counts how the atoms share the space.", "Our own script averages the atoms' charges, and gives any maximum of the density on a bond between two like atoms of a non-metal or metalloid to those atoms.", "The remaining notes are on the crystal's structure and ground state.", "The gap in r²SCAN+rVV10 is typically 20 to 30% too narrow, by our tests."], "structure": {"cell": {"a": 6.335, "b": 6.812, "c": 8.939, "alpha": 88.46, "beta": 81.84, "gamma": 84.4}, "sites": [["K", "2i", 0.2486, 0.7848, 0.5289], ["K", "2i", 0.2962, 0.3341, 0.1409], ["Pd", "1a", 0, 0, 0], ["P", "2i", 0.1728, 0.2719, 0.7371], ["S", "2i", 0.1369, 0.8074, 0.1923], ["S", "2i", 0.2177, 0.533, 0.8214], ["S", "2i", 0.2446, 0.2629, 0.5098], ["S", "2i", 0.3289, 0.041, 0.8492]], "relaxed_in": "r²SCAN+rVV10", "starting_structure": "a calculated one from the Materials Project"}, "values": {"mean_charges_e": {"K": 0.83, "Pd": 0.35, "P": 1.61, "S": -0.86}, "charges_of_unlike_sites_e": {"S1": -0.72, "S2": -0.96, "S3": -1.05, "S4": -0.72}, "mean_basin_volumes_Å3": {"K": 21.3, "Pd": 19.5, "P": 10.4, "S": 31.8}}, "ground_state": {"method": "r²SCAN+rVV10", "program": "our DFT code", "energy_above_hull_meV_per_atom": 0, "magnetic_order": "none"}, "run_times": {"this_property": ["Our DFT code, r²SCAN+rVV10 single point with Bader charges (15 atoms, 108 k-points): 16 s on 16 vCPUs (AMD EPYC)."]}}